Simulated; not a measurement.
{"formula": "GaAl2As3", "space_group": "Cc", "property": "point defect", "of": {"defect": "interstitial As"}, "method": {"name": "r²SCAN supercell at one k-point, searched from several starting structures in PBEsol, corrected for its size, and set against HSE06's band edges", "program": "VASP 6.6.1, with our DFT code for the band edges and the permittivity, and pydefect 0.10.1 for the correction", "known_error": "This sort of defect wasn't checked systematically, but donors' levels deeper than 0.1 eV were 0.4 eV from measured ones on average, and anion vacancies' 0.6 eV, and localised holes were up to 0.8 eV too deep; formation energies were 0.5 eV off for Schottky and Frenkel pairs, nearly all in halides, and a like calculation of neutral oxygen vacancies was 0.8 eV off."}, "notes": ["The remaining notes are on the crystal's structure and ground state.", "The gap in r²SCAN is typically 20 to 30% too narrow, by our tests."], "caution": "Some of these results are doubtful; see the notes after them.", "values": {"host_band_gap_eV": 2.08, "stable_charges": [3, 1, 0, -1], "further_charges_may_be_stable": true, "transition_levels": [{"charges": "+3/+1", "above_valence_band_eV": 0.1, "below_conduction_band_eV": 1.98}, {"charges": "+1/0", "above_valence_band_eV": null, "below_conduction_band_eV": null}, {"charges": "0/-1", "above_valence_band_eV": 1.09, "below_conduction_band_eV": 0.99, "kind": "hole localised at the defect"}], "formation_energy_with_fermi_level_at_valence_band_top_eV": {"+3": 2.82, "+2": 3.04, "+1": 3.03, "0": 3.7, "-1": 4.79}, "formation_energy_with_fermi_level_in_mid_gap_eV": 3.7, "growth_for_these_energies": {"favours_the_defect": "most", "chemical_potentials_from_elements_at_0_K_eV": {"As": 0.0}, "in_equilibrium_with": ["elemental As"]}, "opposite_growth": {"chemical_potentials_from_elements_at_0_K_eV": {"As": -0.91}, "in_equilibrium_with": ["elemental Ga", "solid GaAs from the Materials Project"], "adds_to_formation_energy_eV": 0.91}, "unpaired_electrons": {"+3": 0, "+1": 0, "0": 1, "-1": 0}}, "structure": {"cell": {"a": 6.948, "b": 12.043, "c": 6.948, "beta": 109.41}, "sites": [["Ga", "4a", 0, 0.0831, 0], ["Al", "4a", 0.0001, 0.2499, 0.4999], ["Al", "4a", 0.4993, 0.0834, 0.4999], ["As", "4a", 0.3745, 0.4166, 0.1248], ["As", "4a", 0.3749, 0.2501, 0.6251], ["As", "4a", 0.3752, 0.0834, 0.125]], "relaxed_in": "r²SCAN", "starting_structure": "a calculated one from the Alexandria database"}, "ground_state": {"method": "r²SCAN", "program": "our DFT code", "energy_above_hull_meV_per_atom": 3, "magnetic_order": "none"}, "notes_on_the_results": {"notes": ["Charges from +3 to −3 were calculated, in a supercell of 48 atoms whose images lie 10.6 Å apart. There, at one mean-value k-point, away from Γ, VASP relaxed 25 defect structures with PBEsol, and then, with r²SCAN, the best at each charge that the defect held. A relaxation stops, often at its first step in the second functional, once it is predicted to gain under 4 meV more in the first or 8 meV in the second, and that gain is counted. One that runs out of steps may have up to 50 meV left. The size correction (after Kumagai and Oba) uses a static permittivity of 11.2.", "Aligned by the mean electrostatic potential, HSE06's valence-band top lies 0.21 eV below r²SCAN's, and its conduction-band bottom 0.08 eV above r²SCAN's, whose gap is 1.79 eV with the supercell's settings. Unless it is said below, a deep level stays put while those edges move, so its depth changes by that edge's shift.", "The level (+3/+1) takes more than one electron at once (negative U), and there the charge +2 lies 0.11 eV higher. The level (+1/0) isn't settled, since if the localised hole comes out too deep, it comes out too near the valence band. The crossing (+1/−1) doesn't depend on that, and lies 0.88 eV above the valence-band top. At the level (0/−1) the hole is localised on and around one As (one with 2 Al and 1 Ga neighbours). Its energy is taken from the orbital that it empties, in the distorted cell with that orbital filled, since r²SCAN would spread it out, and moves with the valence-band top from r²SCAN to HSE06. In our tests holes that spread this far over their neighbours came out 0.2 to 0.3 eV too deep in a cell of the usual size.", "At a charge of −1, it has 1 Ga at 2.35 Å, 2 Al at 2.47 Å and 1 As at 2.46 Å, and one As atom has moved 1.3 Å away from it. At a charge of +1, it has 1 Al at 2.31 Å and 2 As at 2.38 to 2.58 Å, and one Al atom has moved 0.9 Å away from it. At a charge of +3, it has 3 Al at 2.66 to 2.72 Å, 1 Ga at 2.67 Å and 6 As at 2.71 to 3.01 Å. At a charge of 0 the defect has the localised hole. 31% of its orbital is on one As, with 38% in all on three more As, up to 4.6 Å away. The first As's bond to Ga, of 2.33 Å, lengthens by 0.04 Å, and its 2 bonds to Al, of 2.58 Å, lengthen by between 0.01 and 0.07 Å.", "These energies put the crystal 3 meV per atom above its competing phases of other formulas, which is within the functional's error, so it is taken as level with them, which narrows the chemical potentials' range or fixes them.", "The following capture's numbers are only for information, and aren't settled, since the carrier is loosely trapped, and in GaN such a one's emission came out 0.8 eV too low. At a charge of 0 the defect can capture an electron from the conduction-band bottom, which frees 0.99 eV. The atoms then move, by 2.2 amu^½ Å in mass-weighted distance, and give 0.21 eV to phonons, so the emission peaks at 0.78 eV. Of that relaxation, 0.04 eV is the correction for the cell's size, mostly for the ions' polarisation beyond it. The motion and its forces are only those within the cell. By the forces that set off that motion, the phonons' mean energy is 30 meV, and so the Huang–Rhys factor is 6.8. That makes the band 0.19 eV wide at half its height in the cold, and 0.26 eV at 300 K. The two states' parabolas cross 0.74 eV up, which is the classical barrier to capture without light. Any error in HSE06's gap passes into these energies.", "That near the valence-band top, and at so high a charge, (+3/+1) may not lie in the gap at all, given the error of the correction for the cell's size. The search stops at a charge of +3, though the defect has more electrons to lose. So a level may be missing, and the formation energy too high where the Fermi level is low.", "These numbers aren't settled, and are only for information. Counted from the valence-band top, the runs put the level (+1/0) at 0.68 eV.", "With the Fermi level at the valence-band top, the formation energy is 8.02 eV at a charge of −2 and 10.85 eV at −3. By these runs those charges are never stable, and in a larger cell the defect may not keep them.", "The size correction reaches 1.9 eV, so the energy at a charge of +3 is less sure. The level (+3/+1) lies inside r²SCAN's own valence band, and would leave the gap if it moved with that edge to HSE06's. The charge 0 is stable by only 0.20 eV, which is within this method's error, so it may not be stable at all. Only its likeliest places were calculated, so a lower one may have been missed. Only the nearest neighbours are listed, so longer bonds may be left out."]}, "run_times": {"this_property": ["Our DFT code, r²SCAN single point (12 atoms, 36 k-points): 12 s on 4 vCPUs (AMD EPYC).", "Our DFT code, HSE06 single point with band energies (12 atoms, 36 k-points, bands at 1 k-point): 69 s on 16 vCPUs (AMD EPYC).", "Our DFT code, r²SCAN single point with band energies (12 atoms, 80 k-points, bands at 4 k-points): 15 s on 4 vCPUs (AMD EPYC).", "Our DFT code, r²SCAN DFPT Γ-point phonons, permittivity and Born charges with their ground state (12 atoms, 4×4×4 k-mesh, 6×6×6 k-mesh for the density and further k-points of its own for the field's response): 83 s on 16 vCPUs (AMD EPYC).", "pydefect, finite-size charge corrections, 35 runs: 2 to 3 s each on 4 vCPUs, summing to 75 s.", "Its runs, timed or not, include those on the perfect crystal, and any on an element, but not those behind its hull of competing phases."]}}